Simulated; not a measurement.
{"formula": "Ti2MnRh", "space_group": "P4/mmm", "property": "electric field gradients and quadrupole couplings", "method": {"name": "r²SCAN", "program": "dft", "known_error": "In our tests on 74 crystals, 83 quadrupole couplings of various elements lay typically 10% from the measured ones, and within 25% four times in five, though small ones can be far off."}, "notes": ["The gradients are for atoms at rest. Vzz is the tensor's principal value of largest size. A coupling is the size of eQVzz/h, for the isotope's tabulated quadrupole moment Q (Stone, IAEA, INDC(NDS)-0833, 2021)."], "caution": "Some of these results are doubtful; see the notes after them.", "values": {"sites": {"Ti": {"Vzz_1e21_V_per_m2": -0.09, "asymmetry": 0.0, "isotope": "49Ti", "quadrupole_coupling_size_MHz": 0.519, "highest_NQR_line_MHz": 0.111}, "Mn": {"Vzz_1e21_V_per_m2": 2.34, "asymmetry": 0.0, "Vzz_axis": "along c", "isotope": "55Mn", "quadrupole_coupling_size_MHz": 18.7, "highest_NQR_line_MHz": 5.61}, "Rh": {"Vzz_1e21_V_per_m2": -3.11, "asymmetry": 0.0}}}, "structure": {"cell": {"a": 3.01, "c": 6.075}, "sites": [["Ti", "2g", 0, 0, 0.2345], ["Mn", "1c", 0.5, 0.5, 0], ["Rh", "1d", 0.5, 0.5, 0.5]], "relaxed_in": "r²SCAN", "starting_structure": "a calculated one from the Open Quantum Materials Database"}, "ground_state": {"method": "r²SCAN", "program": "dft", "energy_above_hull_meV_per_atom": 0, "magnetic_order": "none"}, "notes_on_the_results": {"notes": ["By Löwdin's projections, Mn's d orbitals hold 6.05 electrons, and dxy + dx²−y² − (dxz + dyz)/2 − dz² is −0.04, with z along the axis of Vzz. These counts move charge from anions to cations, so they compare only between sites with like neighbours, and to about 0.03 electron. A positive imbalance makes Vzz more positive, but uneven p orbitals, which aren't counted, often outweigh it.", "At Ti and Rh, a coarser mesh of k-points may change the gradient by up to a quarter, or by 0.04 × 10²¹ V/m² where it is small.", "The remaining notes are on the crystal's structure and ground state.", "Learned potentials relaxed some other structures of this formula and put them higher, and DFT didn't calculate them, so one may still be lower."]}, "run_times": {"this_property": ["r²SCAN single point with electric field gradients (4 atoms, 17,576 k-points): 17 s on 16 vCPUs (AMD EPYC).", "r²SCAN single point with electric field gradients (4 atoms, 7,056 k-points): 27 s on 4 vCPUs (AMD EPYC).", "r²SCAN single point (4 atoms, 3,872 k-points): 24 s on 4 vCPUs (AMD EPYC).", "Together these used 7.9 vCPU-minutes."]}}